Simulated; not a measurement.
{"formula": "AgSbSe2", "space_group": "C2/c", "property": "band gap", "method": {"name": "HSE06, without phonons or spin–orbit coupling, but for the values that name the coupling", "program": "dft", "known_error": "In our tests on 80 compounds of Cu or Ag, HSE06 missed the measured gap by 0.35 eV on average, and was usually too narrow."}, "notes": ["HSE06's band edges were sought on its k-mesh, at points where the ground state's bands lie at or near their edges, and where its own levels pointed to a narrower gap. So a place that symmetry doesn't fix is usually taken from those bands, and is only rough.", "The change that spin–orbit coupling makes to the gap is from HSE06 made self-consistent with it.", "Coordinates of k are in the reciprocal axes of the conventional cell."], "values": {"band_gap_eV": 1.06, "gap_type": "indirect", "valence_top_at": "near k = (0.36, 0.21, 0.39)", "conduction_bottom_at": "near k = (0.41, 0, −0.44)", "least_direct_gap_eV": 1.47, "least_direct_gap_at": "near k = (0.88, 0.23, −0.17)", "band_gap_with_spin_orbit_eV": 1.04, "least_direct_gap_with_spin_orbit_eV": 1.43}, "measured": ["Measured on AgSbSe2 (Fm-3m): band gap 0.58 eV (298 K)."], "structure": {"cell": {"a": 12.857, "b": 4.35, "c": 7.105, "beta": 96.58}, "sites": [["Ag", "4c", 0.25, 0.25, 0], ["Sb", "4e", 0, 0.2101, 0.25], ["Se", "8f", 0.1303, 0.1813, 0.6139]], "relaxed_in": "r²SCAN+rVV10", "starting_structure": "a calculated one from the Alexandria database"}, "ground_state": {"method": "r²SCAN+rVV10", "program": "dft", "energy_above_hull_meV_per_atom": 0, "band_gap_eV": 0.7, "band_gap_with_spin_orbit_eV": 0.68, "magnetic_order": "none"}, "run_times": {"this_property": ["HSE06 single point with band energies, 2 runs (8 atoms): 19 s (30 k-points, bands at 3 k-points) and 33 s (80 k-points, bands at 13 k-points) on 16 vCPUs (AMD EPYC).", "HSE06 single point (8 atoms, 80 k-points): 18 s on 16 vCPUs (AMD EPYC).", "HSE06+SOC single point with band energies (8 atoms, 30 k-points, bands at 3 k-points): 1.9 min on 16 vCPUs (AMD EPYC).", "Together these used 49 vCPU-minutes."]}}